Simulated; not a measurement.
{"formula": "Y2RhCu", "space_group": "P4/mmm", "property": "optical response and colour of a metal", "method": {"name": "r²SCAN", "program": "dft", "known_error": "In our tests on 21 metals, its reflectance near 633 nm missed the measured one by 4 percentage points in the median, but by 19 to 28 in copper, TiN and AuAl₂, and in an earlier test by 38 in VN."}, "notes": ["The spectrum is that of independent particles, without local fields or spin–orbit coupling. The free electrons' damping isn't calculated, but taken as 0.1 eV. The transitions between bands are smeared by 0.1 eV, and their lifetimes, which would smooth peaks and dips, are left out.", "A reflectance is a flat surface's at normal incidence, and the colour is that of its mirror reflection in daylight. They and ε are means over polarisations. The film is free-standing and has that mean ε, and the sunlight is AM1.5G. The sphere is far smaller than the wavelength, and a value for a range is a mean over photon energy.", "r²SCAN puts the filled d bands of Cu too high, so any transitions from them begin too low, in a true metal by some tenths of an eV.", "The lowest plasmon is taken as the first energy at which ε₁ rises through zero with an ε₂ under 2, or under 5 if that zero is sharp. The strongest peak of energy loss can lie far higher. Over 8 eV ε₁ often grazes zero, so the plasmon can be many eV wide, and another zero could have counted. Its energy hasn't been tested against measurement."], "caution": "The crystal's structure or ground state is in some doubt; see the notes after the results.", "values": {"unscreened_plasma_energy_of_free_electrons_eV": 5.7, "polarisation_of_plasmon_and_onset": "none, as they are those of the mean ε", "lowest_plasmon_eV": 11.68, "interband_onset_eV": null, "reflectance_percent": {"450 nm": 41, "550 nm": 42, "633 nm": 55, "650 nm": 57}, "permittivity_at_633_nm": {"ε1": -5.0, "ε2": 10}, "interband_ε2": {"0.5 eV": 32, "0.75 eV": 22, "1 eV": 16, "1.25 eV": 17, "1.5 eV": 15, "2 eV": 9.5, "3 eV": 8.7, "5 eV": 9.3}, "plasmonic_quality_−ε1/ε2_at_633_nm": 0.49, "colour_CIELAB": {"L*": 73, "a*": 9, "b*": 4, "C*": 10}, "sunlight_absorbed_by_an_opaque_piece_percent": 40, "daylight_through_a_10_nm_film_percent": 43, "width_of_hyperbolic_range_eV": 0.0, "absorption_of_a_small_sphere_in_water_um2_per_um3": {"400 to 700 nm": 25, "700 to 1350 nm": 7.1}, "mean_interband_ε2_from_800_to_2500_nm": 19}, "structure": {"cell": {"a": 4.85, "c": 3.455}, "sites": [["Y", "2e", 0, 0.5, 0.5], ["Rh", "1a", 0, 0, 0], ["Cu", "1c", 0.5, 0.5, 0]], "relaxed_in": "r²SCAN", "starting_structure": "a calculated one from the Open Quantum Materials Database"}, "ground_state": {"method": "r²SCAN", "program": "dft", "energy_above_hull_meV_per_atom": 40, "magnetic_order": "none"}, "notes_on_the_results": {"notes": ["The free electrons' plasma energy is 5.70 eV (5.7 across c and 5.8 along c). The mean ε₁ first rises through zero at 2.39 eV, but with an ε₂ of 9.1 that is too damped to count as a plasmon. The lowest zero that is sharp, or has little loss, is the plasmon at 11.68 eV.", "Up to 8 eV, the mean ε₂ of the transitions between bands has a local peak of 10 at 5.4 eV. It is already over 1 at 0.3 eV, the lowest energy that is looked at, so no onset is given. A clear window, in which it stays under 1 just above the plasmon, is looked for only where the plasmon lies under 5 eV.", "At 633 nm, depending on the polarisation, it reflects 56% across c and 53% along c, a contrast of 3 points.", "The absorption of a small sphere of it in water has no strong, clear peak between 0.5 and 5 eV. The sphere's plasmon needs ε₁ near −3.5 and a small ε₂.", "From 2.60 eV to 3.14 eV, ε₁ is negative for one polarisation and positive for another, and that is the widest of several such stretches. But to count as hyperbolic it has to be larger in size than ε₂ in both, and no such range is 0.05 eV wide. Within that stretch it comes nearest at 2.92 eV, where ε is −0.99 + 9.0i across c and 2.3 + 9.6i along c.", "The remaining notes are on the crystal's structure and ground state.", "The crystal lies 40 meV per atom above another structure of this formula, one from OQMD in space group P2_1/m."]}, "run_times": {"this_property": ["r²SCAN single point with independent-particle optics (4 atoms, 784 k-points, 392-point k-mesh for the optics, 70 bands, k·p interpolation between the k-points): 55 s on 4 vCPUs (Intel Xeon)."]}}